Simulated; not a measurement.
{"formula": "C15H10N4O2", "space_group": "P-1", "property": "electric field gradients and quadrupole couplings", "method": {"name": "r²SCAN+rVV10", "program": "dft", "known_error": "In our tests on 74 crystals, 83 quadrupole couplings of various elements lay typically 10% from the measured ones, and within 25% four times in five, though small ones can be far off."}, "notes": ["The gradients are for atoms at rest. Vzz is the tensor's principal value of largest size. A coupling is the size of eQVzz/h, for the isotope's tabulated quadrupole moment Q (Stone, IAEA, INDC(NDS)-0833, 2021). A site's number counts its element's sites in the structure's order.", "Our tests had no ²H, and no ¹⁴N in a molecule. Where water or a CH₃, NH₃ or NH₄ group turns, a measured coupling is an average, and can be far smaller.", "The remaining notes are on the crystal's structure and ground state.", "In a crystal of molecules, the gap in r²SCAN+rVV10 was typically 35 to 45% narrower than by G₀W₀ in our tests."], "caution": "Some of these results are doubtful; see the notes after them.", "values": {"sites": {"C1": {"Vzz_1e21_V_per_m2": 2.34, "asymmetry": 0.51}, "C2": {"Vzz_1e21_V_per_m2": -2.71, "asymmetry": 0.05}, "C3": {"Vzz_1e21_V_per_m2": 3.22, "asymmetry": 0.14}, "C4": {"Vzz_1e21_V_per_m2": -1.98, "asymmetry": 0.51}, "C5": {"Vzz_1e21_V_per_m2": 3.48, "asymmetry": 0.1}, "C6": {"Vzz_1e21_V_per_m2": -3.77, "asymmetry": 0.83}, "C7": {"Vzz_1e21_V_per_m2": 3.52, "asymmetry": 0.75}, "C8": {"Vzz_1e21_V_per_m2": 2.32, "asymmetry": 0.68}, "C9": {"Vzz_1e21_V_per_m2": 3.43, "asymmetry": 0.1}, "C10": {"Vzz_1e21_V_per_m2": 3.49, "asymmetry": 0.78}, "C11": {"Vzz_1e21_V_per_m2": 2.39, "asymmetry": 0.65}, "C12": {"Vzz_1e21_V_per_m2": 3.29, "asymmetry": 0.05}, "C13": {"Vzz_1e21_V_per_m2": 3.42, "asymmetry": 0.16}, "C14": {"Vzz_1e21_V_per_m2": 2.79, "asymmetry": 0.06}, "C15": {"Vzz_1e21_V_per_m2": 2.64, "asymmetry": 0.28}, "H1": {"Vzz_1e21_V_per_m2": 2.83, "asymmetry": 0.05, "isotope": "2H", "quadrupole_coupling_size_MHz": 0.195, "highest_NQR_line_MHz": 0.149}, "H2": {"Vzz_1e21_V_per_m2": 2.9, "asymmetry": 0.07, "isotope": "2H", "quadrupole_coupling_size_MHz": 0.201, "highest_NQR_line_MHz": 0.154}, "H3": {"Vzz_1e21_V_per_m2": 2.85, "asymmetry": 0.03, "isotope": "2H", "quadrupole_coupling_size_MHz": 0.197, "highest_NQR_line_MHz": 0.149}, "H4": {"Vzz_1e21_V_per_m2": 2.8, "asymmetry": 0.04, "isotope": "2H", "quadrupole_coupling_size_MHz": 0.194, "highest_NQR_line_MHz": 0.147}, "H5": {"Vzz_1e21_V_per_m2": 2.86, "asymmetry": 0.06, "isotope": "2H", "quadrupole_coupling_size_MHz": 0.197, "highest_NQR_line_MHz": 0.151}, "H6": {"Vzz_1e21_V_per_m2": 2.74, "asymmetry": 0.05, "isotope": "2H", "quadrupole_coupling_size_MHz": 0.189, "highest_NQR_line_MHz": 0.144}, "H7": {"Vzz_1e21_V_per_m2": 2.67, "asymmetry": 0.07, "isotope": "2H", "quadrupole_coupling_size_MHz": 0.184, "highest_NQR_line_MHz": 0.142}, "H8": {"Vzz_1e21_V_per_m2": 2.64, "asymmetry": 0.07, "isotope": "2H", "quadrupole_coupling_size_MHz": 0.183, "highest_NQR_line_MHz": 0.14}, "H9": {"Vzz_1e21_V_per_m2": 2.91, "asymmetry": 0.06, "isotope": "2H", "quadrupole_coupling_size_MHz": 0.201, "highest_NQR_line_MHz": 0.154}, "H10": {"Vzz_1e21_V_per_m2": 2.91, "asymmetry": 0.05, "isotope": "2H", "quadrupole_coupling_size_MHz": 0.201, "highest_NQR_line_MHz": 0.153}, "O1": {"Vzz_1e21_V_per_m2": -15.7, "asymmetry": 0.07, "isotope": "17O", "quadrupole_coupling_size_MHz": 9.69, "highest_NQR_line_MHz": 2.9}, "O2": {"Vzz_1e21_V_per_m2": -15.6, "asymmetry": 0.09, "isotope": "17O", "quadrupole_coupling_size_MHz": 9.68, "highest_NQR_line_MHz": 2.9}, "N1": {"Vzz_1e21_V_per_m2": -7.17, "asymmetry": 0.36, "Vzz_axis": "at 89° to its shortest bond (to N)", "isotope": "14N", "quadrupole_coupling_size_MHz": 3.54, "highest_NQR_line_MHz": 2.98}, "N2": {"Vzz_1e21_V_per_m2": -9.57, "asymmetry": 0.57, "Vzz_axis": "at 46° to its shortest bond (to N)", "isotope": "14N", "quadrupole_coupling_size_MHz": 4.73, "highest_NQR_line_MHz": 4.21}, "N3": {"Vzz_1e21_V_per_m2": -8.83, "asymmetry": 0.29, "Vzz_axis": "at 65° to its shortest bond (to N)", "isotope": "14N", "quadrupole_coupling_size_MHz": 4.36, "highest_NQR_line_MHz": 3.59}, "N4": {"Vzz_1e21_V_per_m2": -7.54, "asymmetry": 0.26, "Vzz_axis": "at 89° to its shortest bond (to C)", "isotope": "14N", "quadrupole_coupling_size_MHz": 3.73, "highest_NQR_line_MHz": 3.04}}}, "structure": {"cell": {"a": 6.781, "b": 7.945, "c": 11.715, "alpha": 85.59, "beta": 82.71, "gamma": 73.07}, "sites": [["C", "2i", -0.0027, 0.2457, 0.0469], ["C", "2i", 0.0473, 0.3579, 0.1171], ["C", "2i", 0.1492, 0.1698, 0.9609], ["C", "2i", 0.2408, 0.3925, 0.1025], ["C", "2i", 0.2444, 0.0948, 0.5102], ["C", "2i", 0.2637, 0.5294, 0.735], ["C", "2i", 0.2597, 0.8344, 0.6595], ["C", "2i", 0.2549, 0.9221, 0.5435], ["C", "2i", 0.25, 0.1392, 0.3925], ["C", "2i", 0.2684, 0.6285, 0.5266], ["C", "2i", 0.2659, 0.7977, 0.4636], ["C", "2i", 0.264, 0.0138, 0.3124], ["C", "2i", 0.2707, 0.8402, 0.3467], ["C", "2i", 0.3446, 0.2026, 0.9457], ["C", "2i", 0.3939, 0.3134, 0.0155], ["H", "2i", 0.1185, 0.0843, 0.902], ["H", "2i", 0.1511, 0.7819, 0.9398], ["H", "2i", 0.2326, 0.1926, 0.5722], ["H", "2i", 0.2451, 0.2732, 0.364], ["H", "2i", 0.2681, 0.053, 0.2216], ["H", "2i", 0.2775, 0.7429, 0.2852], ["H", "2i", 0.3227, 0.4005, 0.6976], ["H", "2i", 0.3638, 0.5423, 0.7975], ["H", "2i", 0.4573, 0.1388, 0.8769], ["H", "2i", 0.4566, 0.6604, 0.9975], ["O", "2i", 0.2653, 0.8914, 0.7517], ["O", "2i", 0.2769, 0.4874, 0.4911], ["N", "2i", 0.0585, 0.5418, 0.7933], ["N", "2i", 0.0607, 0.5482, 0.2442], ["N", "2i", 0.2395, 0.5102, 0.1828], ["N", "2i", 0.2615, 0.661, 0.6435]], "relaxed_in": "r²SCAN+rVV10", "starting_structure": "a measured one from the Crystallography Open Database"}, "ground_state": {"method": "r²SCAN+rVV10", "program": "dft", "energy_above_hull_meV_per_atom": 254, "magnetic_order": "none"}, "notes_on_the_results": {"notes": ["By Löwdin's projections, N2's p orbital along the axis of Vzz holds 1.47 electrons, and the two across it 1.04 each on average; N3's p orbital along the axis of Vzz holds 1.54 electrons, and the two across it 1.11 each on average; N4's p orbital along the axis of Vzz holds 1.56 electrons, and the two across it 1.19 each on average. These counts move charge from anions to cations, so they compare only between sites with like neighbours, and to about 0.03 electron. In our tests such counts followed large changes of a gradient, but not always those of about 10%.", "Where the asymmetry is near 1, Vzz's sign and axis say little.", "The remaining notes are on the crystal's structure and ground state.", "Its volume ends 6% smaller than in the measured structure from which it began. The calculation leaves out thermal and zero-point expansion."]}, "run_times": {"this_property": ["r²SCAN+rVV10 single point with electric field gradients (62 atoms, 80 k-points): 57 s on 16 vCPUs (Intel Xeon).", "r²SCAN+rVV10 single point (62 atoms, 80 k-points): 65 s on 16 vCPUs (Intel Xeon).", "Together these used 33 vCPU-minutes."]}}